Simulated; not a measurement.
{"formula": "C18H13BrN2O", "space_group": "P-1", "property": "band gap", "method": {"name": "HSE06, without phonons or spin–orbit coupling, but for the values that name the coupling", "program": "dft", "known_error": ""}, "notes": ["Coordinates of k are in the reciprocal axes of the conventional cell."], "values": {"band_gap_eV": 3.61, "gap_type": "indirect", "valence_top_at": "Γ", "conduction_bottom_at": "zone-boundary point k = (0.5, 0, 0.5)", "least_direct_gap_eV": 3.74, "least_direct_gap_at": "Γ", "band_gap_with_spin_orbit_eV": 3.61}, "structure": {"cell": {"a": 6.058, "b": 7.143, "c": 16.456, "alpha": 85.58, "beta": 87.01, "gamma": 86.18}, "sites": [["C", "2i", 0.0216, 0.0498, 0.174], ["C", "2i", 0.1145, 0.8308, 0.6737], ["C", "2i", 0.0716, 0.2408, 0.2854], ["C", "2i", 0.1397, 0.1845, 0.2078], ["C", "2i", 0.1661, 1.0183, 0.7855], ["C", "2i", 0.2375, 0.9566, 0.7097], ["C", "2i", 0.2747, 0.425, 0.9308], ["C", "2i", 0.2711, 0.7321, 0.3368], ["C", "2i", 0.3016, 0.3972, 0.6246], ["C", "2i", 0.3192, 0.6105, 0.1969], ["C", "2i", 0.3248, 0.2661, 0.1627], ["C", "2i", 0.3477, 0.7634, 0.4124], ["C", "2i", 0.382, 0.4285, 0.6997], ["C", "2i", 0.3983, 0.7503, 0.9306], ["C", "2i", 0.4084, 0.57, 0.9033], ["C", "2i", 0.4085, 0.4388, 0.1568], ["C", "2i", 0.4051, 0.6369, 0.2798], ["C", "2i", 0.4373, 0.2996, 0.5698], ["H", "2i", 0.0751, 0.0021, 0.1149], ["H", "2i", 0.1667, 0.786, 0.6139], ["H", "2i", 0.1045, 0.784, 0.322], ["H", "2i", 0.1351, 0.447, 0.6092], ["H", "2i", 0.1383, 0.6105, 0.2025], ["H", "2i", 0.1273, 0.7786, 0.0076], ["H", "2i", 0.1664, 0.3401, 0.3134], ["H", "2i", 0.258, 0.1192, 0.8135], ["H", "2i", 0.2423, 0.8381, 0.456], ["H", "2i", 0.2766, 0.5058, 0.7425], ["H", "2i", 0.2707, 0.9778, -0.0151], ["H", "2i", 0.3863, 1.0075, 0.6788], ["H", "2i", 0.3554, 0.7341, 0.1557], ["O", "2i", 0.4431, 0.1511, 0.1083], ["N", "2i", 0.1676, 0.2998, 0.9529], ["N", "2i", 0.2722, 0.8354, 0.9878], ["Br", "2i", 0.3218, 0.2438, 0.4699]], "relaxed_in": "r²SCAN+rVV10", "starting_structure": "a measured one from the Crystallography Open Database"}, "ground_state": {"method": "r²SCAN+rVV10", "program": "dft", "energy_above_hull_meV_per_atom": 259, "band_gap_eV": 2.91, "magnetic_order": "none"}, "notes_on_the_results": {"notes": ["Spin–orbit coupling doesn't change the gap in r²SCAN on this structure, and so is taken not to change HSE06's.", "The remaining notes are on the crystal's structure and ground state.", "Its volume ends 6% smaller than in the measured structure from which it began. The calculation leaves out thermal and zero-point expansion."]}, "run_times": {"this_property": ["HSE06 single point with band energies (70 atoms, 12 k-points, bands at 7 k-points): 51 s on 32 vCPUs (Intel Xeon).", "r²SCAN single point, 2 runs (70 atoms): 14 s (16 k-points) and 48 s (60 k-points) on 16 vCPUs (Intel Xeon).", "r²SCAN single point with band energies, 3 runs (70 atoms, 16 k-points): from 12 s (bands at 44 k-points) to 22 s (bands at 15 k-points) on 16 vCPUs, summing to 52 s.", "r²SCAN+SOC single point with band energies (70 atoms, 16 k-points, with a search for the band edges over many further k-points): 36 s on 16 vCPUs (Intel Xeon).", "Together these used 67 vCPU-minutes.", "Of these, the runs added for a study of the band edges with spin–orbit coupling (methods run: r²SCAN, r²SCAN+SOC) used 40 vCPU-minutes.", "A calculation may also rest on runs that weren't added for it."]}}